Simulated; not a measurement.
{"formula": "Gd6NiTe2", "space_group": "P-62m", "property": "Bader charges", "method": {"name": "r²SCAN+rVV10, with Bader's analysis of the density", "program": "our DFT code", "known_error": "In our tests on over 100 crystals, our DFT code's and VASP's mean charges of an element differed by 0.01 e in the median, and by about 0.3 e at most, in perchlorates, where our DFT code's match a calculation with all the electrons."}, "notes": ["A Bader charge is not an oxidation state: in a salt it's usually smaller, and in an alloy it also counts how the atoms share the space.", "Our own script averages the atoms' charges, and gives any maximum of the density on a bond between two like atoms of a non-metal or metalloid to those atoms.", "Electrons between the atoms, as in an electride, count as an atom's unless the density has a maximum there.", "The values leave out spin–orbit coupling."], "caution": "The crystal's structure or ground state is in some doubt; see the notes after the results.", "values": {"mean_charges_e": {"Gd": 0.92, "Ni": -2.14, "Te": -1.68}, "mean_basin_volumes_Å3": {"Gd": 23.4, "Ni": 27.6, "Te": 37.2}}, "structure": {"cell": {"a": 8.378, "c": 3.992}, "sites": [["Gd", "3f", 0.4085, 0, 0], ["Gd", "3g", 0.7637, 0, 0.5], ["Ni", "1a", 0, 0, 0], ["Te", "2d", "1/3", "2/3", 0.5]], "relaxed_in": "r²SCAN+rVV10", "starting_structure": "a calculated one from the Open Quantum Materials Database"}, "ground_state": {"method": "r²SCAN+rVV10", "program": "our DFT code", "energy_above_hull_meV_per_atom": 0, "magnetic_order": "ferromagnetic"}, "notes_on_the_results": {"notes": ["The remaining notes are on the crystal's structure and ground state.", "r²SCAN+rVV10 can choose the wrong magnetic order in a metal."]}, "run_times": {"this_property": ["Our DFT code, r²SCAN+rVV10 single point with Bader charges (9 atoms, 432 k-points, spin-polarised): 79 s on 16 vCPUs (AMD EPYC)."]}}